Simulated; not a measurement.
{"step": "NCH2CHN* → NCHCHN* + H*", "face": "NiAl(110)", "about": "Part of a network of reactions for the thermal atomic layer deposition of NiAl on itself. The slab was cut from the crystal at rev-vdW-DF2's lattice (a = 2.881 Å), and is 6.2 Å thick, with its lowest 50% of atoms held and Al and Ni outermost. In rev-vdW-DF2 it had the lowest surface energy of 8 endings of 5 low-index faces that aren't polar, each in its smallest cell, at chemical potentials midway between those of the film's equilibria with its two neighbouring solids. In rev-vdW-DF2's tests of this slab with Cl, CO and an adatom, a finer k-mesh than the energies' moved an energy of adsorption by up to 0.02 eV (1.2%), a wider cell (where the site was the same) by 0.01 eV (1.1%), and more held layers by 0.04 eV (2.9%), where the percentages are of those energies' mean size.", "method": "Plane-wave PAW DFT in our DFT code. rev-vdW-DF2 made the structures and vibrations, from starts that learned potentials proposed, and r²SCAN+rVV10, optB88-vdW and RPBE are single points on those structures. optB88-vdW is close kin to rev-vdW-DF2, so their agreement shows little, and RPBE has no dispersion, so it binds large fragments too weakly. A star marks what is adsorbed. Each fragment is alone in its cell on a clean face, where a film that grows is crowded and rough. Energies are electronic, with no zero-point energy unless they say so. The slab is Al32Ni32, with its lowest 32 atoms held, in a cell of 0.94 nm² by 22.5 Å, with a dipole correction. Its k-mesh is 2×2 shifted for structures and 3×3 for energies, which are extrapolated from a Gaussian smearing of 0.2 eV. Each energy had a search for lower electronic states. rev-vdW-DF2's also tested for a magnet, and the other methods have spin only where it found one. Wavenumbers are with the slab held still, so by the reduced mass the stretch of a bond to one of its atoms is too low, by up to about half where that atom is much the lighter. Reactants and products are each at their lowest found, and apart, from runs that aren't among those timed here. Atoms count as bonded within 1.22 times the sum of their covalent radii plus 0.1 Å, and hollows of different stacking aren't told apart.", "search": "The learned potential PET-MAD began 18 scans and 40 guesses with the bonds half made, and refined the lowest, which it also tried at 24 other places. Another learned potential climbed from 32 copies of the lowest tops. DFT tried 2 of the lowest paths, and a lower one may exist. Moves between sites and conformers are taken to be faster than the step. One calculator jumped between all these structures, which is the likely cause of any warning on its trajectory's energy.", "known_errors": ["Against 15 barriers of small molecules on Ru, Rh, Ir and NiAl, derived from measurements (three are those of functionals that match molecular beams, one of them RPBE), the mean absolute error was 0.41 eV (46% of the mean size) in rev-vdW-DF2, 0.50 (55%) in r²SCAN+rVV10, 0.35 (39%) in optB88-vdW and 0.16 (18%) in RPBE. On average rev-vdW-DF2 put the 7 from the gas 0.56 eV (77%) too low, the 5 splittings on the surface 0.29 eV (31%) too low and the 3 recombinations 0.28 eV (22%) too high. In rev-vdW-DF2, 29 differences between them of over 0.2 eV (0.87 on average) were 58% off, and 86% had the right sign. So rev-vdW-DF2 missed our pass mark (0.2 eV and 25%, with differences under 50% off and 85% right in sign). RPBE met it. Trends between faces are barely tested. No measured case had a halogen, a precursor or a large ligand, or was on Mo or a silicide.", "A random 162 steps were searched again on PET-MAD alone, about three times as hard and from another seed. In rev-vdW-DF2 its top was over 0.1 eV lower (about 14% of a typical barrier) in 24, and that much higher in 11. Only 10 of the lower ones were converged saddles that lead to the products, and those were at most 0.5 eV lower.", "As a test of the program alone, VASP made r²SCAN+rVV10 single points on the same structures for 1099 steps of smaller fragments without spin. Its barriers differed from our DFT code's by a mean 0.004 eV (0.6% of their mean size), and by at most 0.03."], "outcome": "The top is a saddle that was converged on DFT's forces, with a negative curvature along its mode. DFT relaxations from its two sides gave the structures before and after it. Those could stop at 0.05 eV/Å, so either may be a shelf and no true minimum.", "top_above_the_reactants_eV": {"rev-vdW-DF2": 0.92, "r²SCAN+rVV10": 0.88, "optB88-vdW": 1.01, "RPBE": 1.02, "range": "0.14 eV, 15% of their mean size (0.13 eV without RPBE)"}, "reaction_energy_eV": {"rev-vdW-DF2": -0.08, "r²SCAN+rVV10": -0.12, "optB88-vdW": -0.06, "RPBE": -0.1, "range": "0.06 eV, of values near zero (0.06 eV without RPBE)", "signs": "agree"}, "rates": {"about": "By transition-state theory, at kT/h over the highest in free energy of the top and the two sides, with no tunnelling, diffusion or count of equivalent paths. Where two fragments meet, a constant is per site, and is to be multiplied by both coverages. The adsorbate's atoms vibrate harmonically on a rigid slab, with imaginary modes and those under 50 cm⁻¹ raised to that, which understates the entropy of what is loosely bound.", "°C": [200, 300, 400], "forward": {"rev-vdW-DF2_zero_point_change_to_the_top_eV": -0.16, "rev-vdW-DF2_prefactor_over_the_top_at_300_°C_per_s": "7.7e+12", "log10_rate_constant_per_s": {"rev-vdW-DF2": [4.7, 6.2, 7.3], "r²SCAN+rVV10": [5.1, 6.6, 7.6], "optB88-vdW": [3.8, 5.5, 6.6], "RPBE": [3.7, 5.4, 6.5], "range": [1.4, 1.2, 1.1], "range_without_RPBE": [1.3, 1.1, 1.0]}}, "backward": {"rev-vdW-DF2_zero_point_change_to_the_top_eV": -0.01, "rev-vdW-DF2_prefactor_over_the_top_at_300_°C_per_s": "3.8e+12", "log10_rate_constant_per_s": {"rev-vdW-DF2": [2.0, 3.9, 5.2], "r²SCAN+rVV10": [2.0, 3.9, 5.2], "optB88-vdW": [1.3, 3.3, 4.7], "RPBE": [0.8, 2.8, 4.3], "range": [1.2, 1.1, 0.9], "range_without_RPBE": [0.7, 0.6, 0.5]}}}, "in_rev-vdW-DF2": {"apart": {"NCH2CHN*": "N to 2 Al and 1 Ni (×2); C to 1 Ni", "H*": "H to 1 Al and 2 Ni", "NCHCHN*": "N to 2 Al and 1 Ni (×2)"}, "along_the_path": {"before": {"eV_against_the_top_on_the_structures_mesh": -0.95, "parting_C4–H5_Å": 1.1, "bonded": "N to 2 Al and 1 Ni (×2); C to 1 Ni"}, "top": {"eV_against_the_top_on_the_structures_mesh": 0.0, "parting_C4–H5_Å": 1.54, "bonded": "N to 2 Al and 1 Ni (×2); C to 1 Ni (×2); H to 1 Ni"}, "after": {"eV_against_the_top_on_the_structures_mesh": -0.81, "parting_C4–H5_Å": 2.76, "bonded": "N to 2 Al and 1 Ni (×2); C to 1 Ni (×2); H to 1 Al and 1 Ni"}}, "at_the_top": {"bonds_to_the_slab_Å": {"N1–Al(s)": [1.94, 1.95], "N1–Ni(s)": [1.98], "C2–Ni(s)": [2.17], "C4–Ni(s)": [2.12], "H5–Ni(s)": [1.57], "N7–Al(s)": [1.91, 1.91], "N7–Ni(s)": [2.02]}, "own_bonds_Å": {"N1–C2": 1.35, "C2–H3": 1.1, "C2–C4": 1.52, "C4–H6": 1.1, "C4–N7": 1.39}, "bader_charge_e": -2.58, "bader_charges_e": {"N1": -1.65, "C2": 0.39, "H3": 0.06, "C4": 0.34, "H5": -0.13, "H6": 0.07, "N7": -1.65}, "work_function_eV": {"clean": 4.89, "with_it": 4.2}, "d_band_centre_of_the_bonded_atoms_when_clean_eV": -1.53, "largest_move_of_a_slab_atom_Å": 0.36, "wavenumbers_cm-1": "901i 223 256 333 365 403 430 511 582 619 760 802 877 1080 1137 1197 1242 1340 1658 2957 3013", "structure_Å": "N1 0.00 0.00 1.13; C2 -0.44 1.05 1.85; H3 -1.21 0.95 2.63; C4 0.48 2.26 1.90; H5 -0.36 3.47 1.43; H6 0.58 2.76 2.87; N7 1.61 2.15 1.09; Al(s) 1.50 0.57 0.02; Al(s) -0.36 -1.62 0.13; Ni(s) -1.31 0.81 -0.12; Ni(s) 0.28 3.23 0.02; Al(s) 2.97 3.07 0.13"}}, "run_times": ["a search for a fragment's poses with the learned potential PET-MAD (71 atoms): 352 s on 16 vCPUs (AMD EPYC).", "a search for a step's saddles with the learned potential PET-MAD (71 atoms): 655 s on 16 vCPUs (AMD EPYC).", "rev-vdW-DF2 search for a saddle and its ends in our DFT code, with the learned potential PET-MAD choosing the steps (71 atoms): 358 s on 16 vCPUs (AMD EPYC).", "rev-vdW-DF2 relaxation of a slab in our DFT code (64 atoms): 23 s on 16 vCPUs (AMD EPYC).", "rev-vdW-DF2 single point on a slab in our DFT code, with a search for lower electronic states, 3 runs (64 to 71 atoms): 11 to 152 s each on 16 vCPUs (AMD EPYC).", "r²SCAN+rVV10 single point on a slab in our DFT code, with a search for lower electronic states, 2 runs (64 to 71 atoms): 71 to 76 s each on 16 vCPUs (AMD EPYC).", "optB88-vdW single point on a slab in our DFT code, with a search for lower electronic states, 2 runs (64 to 71 atoms): 18 to 45 s each on 16 vCPUs (AMD EPYC).", "RPBE single point on a slab in our DFT code, with a search for lower electronic states, 2 runs (64 to 71 atoms): 17 to 22 s each on 16 vCPUs (AMD EPYC).", "searches for saddles and their ends with a learned potential, and not DFT (71 atoms): 16 s on one shared H100.", "rev-vdW-DF2 force constants of an adsorbate by finite differences in our DFT code, 2 runs (71 atoms): 171 to 753 s each on 16 vCPUs (AMD EPYC, Intel Xeon)."]}